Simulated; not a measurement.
{"material": "ScGa₂ on ZnO(10-10)", "family": "contacts to zinc oxide and gallium oxide", "design": {"semiconductor": "ZnO", "face": "(10-10)", "contact": "ScGa2"}, "name": "ScGa₂ on ZnO(10-10)", "semiconductor": "ZnO", "semiconductor_face": "(10-10)", "contact": "ScGa2", "contact_structure": "relaxed from COD 1523235", "contact_space_group": "Imma", "spin": "none, so any magnetic order is left out", "terminating_element": null, "segregated_element": null, "method": "Periodic cells of alternating semiconductor and contact, each with two interfaces and its own orientation of the contact, which takes the strain. The learned potential PET-MAD chose each cell's endings and arrangement. Our DFT code then relaxed all but the semiconductor's middle in r²SCAN (PAW, 480 eV). A barrier joins r²SCAN's Fermi level to the bulk's HSE06 band edges through the electrostatic potential in that middle, with spin–orbit coupling in the valence edge. It and the interface energy are means of the cell's two interfaces. The interface energy is against the bulk semiconductor and the strained contact, whose strain energy is the learned potential's, at the chemical potentials given, which are in the middle of any range that is left free, and against the pure element for any added atoms. That with no reservoir has each cell at the potentials that favour it least, of those that the two crystals allow. A relaxation has settled once its forces are under 0.12 eV/Å and the next step promises under 0.03 eV, or once they are under 0.35 eV/Å and two steps have gained under 0.03 eV.", "check_against_measurements": {"summary": "This method failed its comparison with measurements on such contacts. Against published electron barriers of 28 contacts on ZnO and β-Ga₂O₃, it was 0.57 eV off (root mean square), and 0.28 eV too low on average. The difference between two contacts was 0.75 eV off, which is worse than the 0.25 eV of predicting none, as it makes barriers vary with the metal far more than measured ones do. Compounds and interface energies are unchecked. That comparison came before the search was made to favour stoichiometric faces, and a rerun of most of its cases was still worse than predicting none. The calculated gaps of ZnO and β-Ga₂O₃ are only 2.50 and 4.19 eV, against a measured 3.35 (as quoted in Allen's thesis, University of Canterbury, 2008) and 4.88 (as quoted by Mock et al., Physical Review B 96, 245205, 2017), so hole barriers are probably too low. So these values are this method's, and aren't known to be a real contact's.", "properties": {}}, "notes": ["every interface is clean and at 0 K; the search lets the outer 3 to 4 Å of each crystal mix, which for a reactive metal can take up most or all of the contact, as that may be only 11 Å thick", "the search is short and can miss the lowest arrangement, and the barriers have no image lowering or band bending", "the k-mesh is shifted to leave out the zone's centre, so states at a band's very edge aren't sampled; a negative barrier means that the Fermi level lies in the band, and its size is rough", "VASP supplied the band edges' small steps from the k-mesh to the true extrema, and the spin–orbit shift", "in choosing the cells, any more or less O than a stoichiometric face has was priced at whichever end of the semiconductor's range of chemical potentials favours it least"], "caution": "Some of these results are doubtful; see the notes after them.", "electron_barrier_eV": -0.31, "hole_barrier_eV": 2.81, "hse06_band_gap_eV": 2.5, "interface_energy_J_per_m2": -0.72, "interface_energy_with_no_reservoir_J_per_m2": -0.13, "values_are": "means over the cells", "cells_without_a_result": 0, "barrier_standard_error_eV": 0.27, "barrier_standard_error_is": "from the 0.27 eV by which such a contact's cells usually scatter", "chemical_potentials_against_the_elements_eV": {"Zn": -1.64, "O": -1.64, "Sc": -0.96, "Ga": -0.48}, "cells": [{"contact_face": "(011)", "contact_strains_percent": [5.7, 1.8], "area_angstrom2": 67.7, "formula": "Ga33O65Sc20Zn64", "electron_barrier_eV": -0.31, "hole_barrier_eV": 2.81, "interface_energy_J_per_m2": -0.72, "rough_electron_barriers_at_the_semiconductors_upper_and_lower_faces_from_the_field_in_its_middle_eV": [-0.55, -0.07], "k_mesh": [4, 4, 1], "largest_force_eV_per_angstrom": 0.062, "relaxation_settled": true, "thickest_mixed_layer_angstrom": 0.0, "contact_atoms": 53, "contact_atoms_over_3.6_angstrom_from_the_semiconductors": 36, "structure_from_the_learned_potential": {"lattice_angstrom": [[6.478, 5.226, 0.0], [-6.478, 5.226, 0.0], [2.247, -1.778, 37.494]], "species": ["Ga", "Ga", "Ga", "Sc", "Sc", "Sc", "Ga", "Ga", "Ga", "Ga", "Ga", "Ga", "Ga", "Ga", "Sc", "Sc", "Sc", "Sc", "Zn", "Zn", "O", "O", "O", "O", "Zn", "Zn", "O", "O", "Zn", "Zn", "O", "O", "Zn", "Zn", "O", "O", "O", "O", "Zn", "Zn", "Zn", "Zn", "O", "O", "O", "O", "Zn", "Zn", "Zn", "Zn", "O", "O", "O", "O", "Zn", "Zn", "Zn", "Zn", "Zn", "O", "Zn", "O", "Zn", "O", "Zn", "O", "Zn", "O", "Zn", "O", "Zn", "O", "Zn", "O", "Zn", "O", "Zn", "O", "Zn", "O", "Zn", "O", "Zn", "O", "Zn", "O", "Zn", "O", "Zn", "O", "Zn", "O", "Zn", "O", "Zn", "O", "Zn", "O", "Zn", "O", "Zn", "O", "Zn", "O", "Zn", "O", "Zn", "O", "Zn", "O", "Zn", "O", "Zn", "O", "Zn", "O", "Zn", "O", "Zn", "O", "Zn", "O", "Zn", "Zn", "Zn", "Zn", "O", "O", "O", "O", "O", "Zn", "O", "O", "Zn", "Zn", "Zn", "O", "Zn", "Zn", "Zn", "O", "O", "O", "O", "Zn", "O", "Sc", "Sc", "Sc", "Sc", "Ga", "Ga", "Ga", "Ga", "Ga", "Ga", "Ga", "Ga", "Sc", "Sc", "Ga", "Sc", "Ga", "Sc", "Sc", "Sc", "Ga", "Ga", "Ga", "Ga", "Ga", "Ga", "Ga", "Ga", "Ga", "Ga", "Ga", "Ga", "Sc", "Sc", "Sc"], "cartesian_positions_angstrom": [[0.01, 9.157, -16.783], [-2.19, 3.889, -16.784], [2.21, 3.887, -16.773], [0.0, 1.736, -16.766], [2.173, 6.808, -16.726], [-2.153, 6.808, -16.725], [0.008, 4.972, -15.889], [4.38, 5.039, -15.871], [-4.358, 5.037, -15.872], [-2.274, 2.217, -14.845], [2.282, 2.212, -14.837], [1.446, 8.236, -14.43], [-1.423, 8.238, -14.428], [-0.003, 3.21, -14.012], [-0.002, 0.336, -13.356], [0.0, 5.992, -13.255], [3.243, 5.201, -13.183], [-3.242, 5.203, -13.174], [1.85, 2.697, -12.239], [-1.855, 2.698, -12.239], [4.87, 5.757, -12.135], [-4.874, 5.75, -12.134], [1.655, 5.862, -12.128], [-1.652, 5.864, -12.125], [-2.062, 8.002, -12.062], [2.056, 8.0, -12.058], [1.608, 3.172, -10.327], [-1.611, 3.172, -10.326], [1.615, 5.146, -10.211], [-1.618, 5.146, -10.209], [-1.626, 8.413, -10.221], [1.624, 8.413, -10.217], [4.867, 5.164, -10.182], [-4.871, 5.164, -10.18], [-0.001, 5.794, -9.35], [3.233, 5.804, -9.342], [-3.236, 5.805, -9.342], [-0.002, 0.59, -9.326], [-0.002, 2.566, -9.355], [-0.002, 7.77, -9.313], [-3.274, 7.782, -9.297], [3.272, 7.78, -9.294], [-0.0, 3.211, -7.508], [-0.0, 8.438, -7.479], [3.229, 3.217, -7.473], [-3.229, 3.218, -7.472], [-0.001, 5.189, -7.433], [-3.238, 5.194, -7.426], [3.235, 5.194, -7.426], [-0.001, 10.414, -7.421], [-1.617, 5.842, -6.545], [1.615, 5.842, -6.545], [4.856, 5.841, -6.542], [-4.858, 5.841, -6.542], [1.62, 7.822, -6.523], [-1.621, 7.822, -6.523], [1.607, 2.594, -6.523], [-1.607, 2.594, -6.522], [1.619, 5.228, -4.649], [1.618, 3.248, -4.683], [-1.619, 5.228, -4.649], [-1.618, 3.248, -4.683], [4.858, 5.226, -4.647], [-1.62, 8.473, -4.682], [-4.858, 5.226, -4.647], [1.62, 8.473, -4.681], [0.0, 2.62, -3.74], [0.0, 0.64, -3.74], [-3.239, 2.62, -3.74], [3.239, 5.866, -3.74], [3.239, 2.62, -3.74], [-3.239, 5.866, -3.74], [0.0, 7.846, -3.74], [0.0, 5.866, -3.74], [3.239, 5.233, -1.87], [3.239, 3.253, -1.87], [0.0, 5.233, -1.87], [0.0, 3.253, -1.87], [0.0, 0.008, -1.87], [0.0, 8.479, -1.87], [-3.239, 5.233, -1.87], [-3.239, 3.253, -1.87], [1.619, 2.62, -0.935], [-4.858, 5.866, -0.935], [-1.619, 2.62, -0.935], [4.858, 5.866, -0.935], [-1.619, 7.846, -0.935], [-1.619, 5.866, -0.935], [1.619, 7.846, -0.935], [1.619, 5.866, -0.935], [4.858, 5.233, 0.935], [-1.619, 8.479, 0.935], [1.619, 5.233, 0.935], [1.619, 3.253, 0.935], [-4.858, 5.233, 0.935], [1.619, 8.479, 0.935], [-1.619, 5.233, 0.935], [-1.619, 3.253, 0.935], [3.239, 2.62, 1.87], [-3.239, 5.866, 1.87], [0.0, 2.62, 1.87], [0.0, 0.64, 1.87], [0.0, 7.846, 1.87], [0.0, 5.866, 1.87], [-3.239, 2.62, 1.87], [3.239, 5.866, 1.87], [0.0, 0.008, 3.74], [0.0, 8.479, 3.74], [3.239, 5.233, 3.74], [3.239, 3.253, 3.74], [-3.239, 5.233, 3.74], [-3.239, 3.253, 3.74], [0.0, 5.233, 3.74], [0.0, 3.253, 3.74], [-1.618, 7.846, 4.641], [-1.614, 5.865, 4.694], [1.618, 2.625, 4.648], [-4.854, 5.871, 4.67], [1.617, 7.835, 4.633], [1.608, 5.856, 4.692], [-1.617, 2.606, 4.632], [4.86, 5.854, 4.692], [-4.842, 5.192, 6.481], [1.546, 5.21, 6.522], [-1.57, 5.217, 6.521], [4.881, 5.196, 6.529], [-1.608, 3.24, 6.538], [-1.603, 8.443, 6.557], [1.599, 8.443, 6.55], [1.612, 3.231, 6.571], [3.216, 5.844, 7.373], [3.24, 7.822, 7.38], [0.04, 0.644, 7.43], [-3.229, 5.81, 7.449], [-3.23, 7.794, 7.413], [-0.014, 2.632, 7.463], [-0.004, 7.776, 7.462], [-0.016, 5.801, 7.628], [2.913, 5.366, 9.174], [-2.894, 5.228, 9.247], [-6.122, 5.399, 9.253], [3.272, 3.222, 9.321], [0.017, 8.506, 9.339], [-3.17, 3.093, 9.356], [-0.123, 3.132, 9.461], [-0.213, 5.351, 9.6], [4.864, 5.563, 9.977], [1.632, 2.93, 10.46], [-1.66, 2.274, 10.48], [-1.61, 8.817, 10.505], [1.65, 8.346, 10.52], [2.026, 5.707, 11.354], [-2.643, 5.861, 11.505], [-5.468, 5.781, 11.614], [-0.215, 6.562, 11.99], [-2.036, 3.702, 12.96], [0.085, 9.022, 13.017], [2.322, 3.838, 13.047], [4.458, 5.11, 13.672], [2.245, 7.081, 13.832], [0.111, 1.994, 13.826], [-4.177, 4.83, 13.851], [-2.109, 7.215, 13.894], [0.081, 4.912, 13.954], [2.268, 4.273, 15.837], [0.093, 9.49, 15.853], [-2.088, 4.256, 15.846], [4.431, 6.457, 15.858], [-4.236, 6.479, 15.837], [0.074, 6.488, 15.941], [-2.086, 7.602, 16.73], [2.266, 7.557, 16.722], [0.096, 2.356, 16.708], [4.408, 4.666, 17.883], [-4.226, 4.677, 17.854], [0.101, 4.646, 17.886], [-2.052, 5.77, 18.696], [2.254, 5.746, 18.762], [0.085, 0.549, 18.689], [0.111, 7.984, 18.76], [-2.078, 2.761, 18.757], [2.25, 2.753, 18.801]]}, "structure_relaxed_in_r2scan": {"lattice_angstrom": [[6.478, 5.226, 0.0], [-6.478, 5.226, 0.0], [2.258, -1.747, 37.521]], "species": ["Ga", "Ga", "Ga", "Sc", "Sc", "Sc", "Ga", "Ga", "Ga", "Ga", "Ga", "Ga", "Ga", "Ga", "Sc", "Sc", "Sc", "Sc", "Zn", "Zn", "O", "O", "O", "O", "Zn", "Zn", "O", "O", "Zn", "Zn", "O", "O", "Zn", "Zn", "O", "O", "O", "O", "Zn", "Zn", "Zn", "Zn", "O", "O", "O", "O", "Zn", "Zn", "Zn", "Zn", "O", "O", "O", "O", "Zn", "Zn", "Zn", "Zn", "Zn", "O", "Zn", "O", "Zn", "O", "Zn", "O", "Zn", "O", "Zn", "O", "Zn", "O", "Zn", "O", "Zn", "O", "Zn", "O", "Zn", "O", "Zn", "O", "Zn", "O", "Zn", "O", "Zn", "O", "Zn", "O", "Zn", "O", "Zn", "O", "Zn", "O", "Zn", "O", "Zn", "O", "Zn", "O", "Zn", "O", "Zn", "O", "Zn", "O", "Zn", "O", "Zn", "O", "Zn", "O", "Zn", "O", "Zn", "O", "Zn", "O", "Zn", "O", "Zn", "Zn", "Zn", "Zn", "O", "O", "O", "O", "O", "Zn", "O", "O", "Zn", "Zn", "Zn", "O", "Zn", "Zn", "Zn", "O", "O", "O", "O", "Zn", "O", "Sc", "Sc", "Sc", "Sc", "Ga", "Ga", "Ga", "Ga", "Ga", "Ga", "Ga", "Ga", "Sc", "Sc", "Ga", "Sc", "Ga", "Sc", "Sc", "Sc", "Ga", "Ga", "Ga", "Ga", "Ga", "Ga", "Ga", "Ga", "Ga", "Ga", "Ga", "Ga", "Sc", "Sc", "Sc"], "cartesian_positions_angstrom": [[0.008, 9.185, -16.754], [-2.201, 3.909, -16.781], [2.208, 3.913, -16.78], [0.002, 1.783, -16.734], [2.202, 6.825, -16.7], [-2.189, 6.818, -16.698], [0.006, 4.989, -15.866], [4.373, 5.069, -15.85], [-4.369, 5.07, -15.84], [-2.264, 2.232, -14.81], [2.274, 2.232, -14.811], [1.392, 8.302, -14.419], [-1.381, 8.303, -14.423], [0.002, 3.243, -13.991], [0.006, 0.415, -13.409], [0.003, 6.042, -13.266], [3.277, 5.214, -13.18], [-3.267, 5.209, -13.174], [1.797, 2.684, -12.241], [-1.796, 2.678, -12.243], [4.884, 5.77, -12.118], [-4.877, 5.775, -12.117], [1.664, 5.878, -12.114], [-1.659, 5.883, -12.113], [-2.083, 7.968, -12.096], [2.081, 7.967, -12.091], [1.616, 3.17, -10.318], [-1.616, 3.169, -10.32], [1.618, 5.144, -10.24], [-1.617, 5.144, -10.239], [-1.625, 8.405, -10.241], [1.624, 8.405, -10.238], [4.87, 5.154, -10.208], [-4.87, 5.155, -10.208], [0.0, 5.784, -9.353], [3.236, 5.799, -9.343], [-3.235, 5.8, -9.343], [-0.0, 0.581, -9.329], [-0.0, 2.56, -9.368], [-0.001, 7.762, -9.336], [-3.263, 7.78, -9.311], [3.263, 7.78, -9.31], [-0.0, 3.206, -7.505], [-0.0, 8.431, -7.484], [3.231, 3.212, -7.473], [-3.231, 3.212, -7.472], [-0.0, 5.184, -7.452], [-3.237, 5.19, -7.446], [3.236, 5.19, -7.446], [-0.0, 10.408, -7.441], [-1.616, 5.837, -6.546], [1.616, 5.837, -6.546], [4.857, 5.835, -6.543], [-4.857, 5.835, -6.543], [1.619, 7.817, -6.532], [-1.619, 7.817, -6.531], [1.608, 2.589, -6.53], [-1.608, 2.589, -6.53], [1.619, 5.226, -4.659], [1.618, 3.246, -4.68], [-1.619, 5.226, -4.659], [-1.618, 3.246, -4.68], [4.858, 5.224, -4.656], [-1.62, 8.471, -4.679], [-4.858, 5.224, -4.656], [1.62, 8.471, -4.679], [0.0, 2.62, -3.74], [0.0, 0.64, -3.74], [-3.239, 2.62, -3.74], [3.239, 5.866, -3.74], [3.239, 2.62, -3.74], [-3.239, 5.866, -3.74], [0.0, 7.846, -3.74], [0.0, 5.866, -3.74], [3.239, 5.233, -1.87], [3.239, 3.253, -1.87], [0.0, 5.233, -1.87], [0.0, 3.253, -1.87], [0.0, 0.008, -1.87], [0.0, 8.479, -1.87], [-3.239, 5.233, -1.87], [-3.239, 3.253, -1.87], [1.619, 2.62, -0.935], [-4.858, 5.866, -0.935], [-1.619, 2.62, -0.935], [4.858, 5.866, -0.935], [-1.619, 7.846, -0.935], [-1.619, 5.866, -0.935], [1.619, 7.846, -0.935], [1.619, 5.866, -0.935], [4.858, 5.233, 0.935], [-1.619, 8.479, 0.935], [1.619, 5.233, 0.935], [1.619, 3.253, 0.935], [-4.858, 5.233, 0.935], [1.619, 8.479, 0.935], [-1.619, 5.233, 0.935], [-1.619, 3.253, 0.935], [3.239, 2.62, 1.87], [-3.239, 5.866, 1.87], [0.0, 2.62, 1.87], [0.0, 0.64, 1.87], [0.0, 7.846, 1.87], [0.0, 5.866, 1.87], [-3.239, 2.62, 1.87], [3.239, 5.866, 1.87], [0.0, 0.008, 3.74], [0.0, 8.479, 3.74], [3.239, 5.233, 3.74], [3.239, 3.253, 3.74], [-3.239, 5.233, 3.74], [-3.239, 3.253, 3.74], [0.0, 5.233, 3.74], [0.0, 3.253, 3.74], [-1.619, 7.843, 4.649], [-1.614, 5.863, 4.693], [1.617, 2.626, 4.664], [-4.853, 5.873, 4.661], [1.618, 7.834, 4.646], [1.606, 5.856, 4.687], [-1.616, 2.607, 4.649], [4.86, 5.856, 4.679], [-4.849, 5.201, 6.487], [1.543, 5.214, 6.533], [-1.577, 5.223, 6.536], [4.878, 5.202, 6.533], [-1.614, 3.247, 6.538], [-1.609, 8.448, 6.548], [1.593, 8.451, 6.545], [1.612, 3.236, 6.572], [3.214, 5.859, 7.359], [3.235, 7.83, 7.396], [0.032, 0.667, 7.413], [-3.236, 5.814, 7.455], [-3.228, 7.795, 7.426], [-0.018, 2.65, 7.484], [-0.011, 7.772, 7.458], [-0.021, 5.8, 7.634], [2.92, 5.37, 9.178], [-2.932, 5.229, 9.271], [-6.139, 5.409, 9.245], [3.258, 3.245, 9.304], [0.006, 8.522, 9.299], [-3.168, 3.132, 9.337], [-0.128, 3.172, 9.453], [-0.207, 5.37, 9.631], [4.854, 5.572, 9.939], [1.627, 2.932, 10.448], [-1.666, 2.271, 10.501], [-1.605, 8.827, 10.505], [1.628, 8.316, 10.482], [1.998, 5.694, 11.337], [-2.665, 5.874, 11.524], [-5.453, 5.736, 11.576], [-0.213, 6.582, 12.008], [-2.018, 3.686, 12.961], [0.106, 9.015, 12.991], [2.34, 3.838, 13.026], [4.468, 5.094, 13.652], [2.244, 7.059, 13.838], [0.105, 1.977, 13.814], [-4.147, 4.805, 13.851], [-2.077, 7.204, 13.904], [0.087, 4.906, 13.976], [2.285, 4.283, 15.835], [0.108, 9.508, 15.852], [-2.065, 4.273, 15.863], [4.436, 6.439, 15.849], [-4.201, 6.489, 15.808], [0.085, 6.506, 15.942], [-2.072, 7.63, 16.741], [2.276, 7.586, 16.69], [0.117, 2.358, 16.678], [4.419, 4.675, 17.937], [-4.208, 4.652, 17.915], [0.109, 4.632, 17.943], [-2.047, 5.782, 18.739], [2.256, 5.747, 18.826], [0.107, 0.572, 18.724], [0.11, 8.006, 18.809], [-2.054, 2.771, 18.808], [2.249, 2.777, 18.826]]}}], "notes_on_the_results": {"notes": ["at electron barriers under 0.37 eV the Fermi level is inside r²SCAN's own conduction band, whose electrons may hold the barrier up", "a negative interface energy may mean that the two crystals gain by reacting, or may come from where a free chemical potential was put in its range. The barrier is that of the arrangements found, and another search could give a different one", "the search could add or remove atoms at the chemical potentials given, as if from a reservoir, and the interface energy includes what that gained; had the two crystals been their only source, with pure elements left over, the same cells would give −0.13 J/m², or less if those elements reacted in turn"]}, "run_times": ["structure search with the learned potential PET-MAD (182 atoms): 1,081 s on 16 vCPUs (AMD EPYC).", "r²SCAN relaxation in our DFT code (182 atoms): 184 s on 16 vCPUs (Intel Xeon).", "r²SCAN single point in our DFT code (182 atoms): 1,995 s on 16 vCPUs (Intel Xeon)."]}